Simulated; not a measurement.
{"title": "Cd in place of Ga, by its depth in GaAs(110)", "sort": "surface segregation", "process": "epitaxy on GaAs from the vapour, or its doping, pretreatment or contamination", "equation": "Cd (deep) + Ga (shallow) → Cd (shallow) + Ga (deep)", "surface": "GaAs(110): unreconstructed, and the face of cleavage rather than the usual one of growth. It is clean.", "series": [{"series": "surface segregation, as the dopant changes (its sublattice: cation sites; crystal: GaAs; face: (110); cover: none)", "what_changes": "the dopant", "here": "Cd"}, {"series": "surface segregation, as the face changes (dopant: Cd; its sublattice: cation sites; crystal: GaAs; cover: none)", "what_changes": "the face", "here": "(110)"}, {"series": "surface segregation, as the crystal changes (dopant: Cd; its sublattice: cation sites; face: (110); cover: none)", "what_changes": "the crystal", "here": "GaAs"}], "method": {"slab": "The slab has 9 atomic layers, and was built at the bulk's r²SCAN+rVV10 lattice constants. Its lowest layer is held, as is the underside's ending of H. The top's reconstruction and cover were chosen, and weren't tested against others. The dopant was relaxed from the lattice's sites. No other form, such as an interstitial, was searched for. For this record DFT relaxed all but the 24 held atoms of the slab's 120 (CdGa₅₃As₅₄H₁₂), in a periodic cell of 11.98 by 11.30 Å at 90° (1.35 nm²) that is 30 Å high.", "dft": "Plane-wave PAW DFT in our DFT code, with a cutoff of 510 eV (around which the plane waves fade out), a 2×2 mesh of k-points shifted from Γ by 0.5 and 0.5 of a step, Gaussian smearing of 0.02 eV and a dipole correction. Structures were converged on r²SCAN+rVV10's own forces, to 0.03 eV/Å unless a doubt says otherwise, by our optimiser, in which a learned potential only chooses the next point. Each energy is then a single point with a search for lower electronic states, magnetic ones included. The values in HSE06-D3(BJ), rev-vdW-DF2 and RPBE are such single points on r²SCAN+rVV10's structures, and not those methods' own minima or saddles. RPBE has no dispersion term, so can put a state that dispersion binds, as it does a large adsorbed molecule, far too high.", "search": "Each slab was relaxed by DFT from the built lattice, with no search for rebuilt forms, so a lower form may exist."}, "known_errors": ["This sort of step missed our check against measurements. Against 6 measured segregation enthalpies on Si(001) and Ge(001), r²SCAN+rVV10 was off by 0.29 eV on average (53% of their mean size), and too low in 4. On the same structures the error was 0.30 eV (53%) in HSE06-D3(BJ), 0.26 eV (47%) in rev-vdW-DF2, 0.28 eV (51%) in RPBE. Of 9 differences over 0.3 eV between those cases, r²SCAN+rVV10 had the right sign in 8, and was off by 0.39 eV (72%) on average. The references are all one laboratory's, from growth that may not have reached equilibrium, and no compound was checked.", "On our structures, mostly of non-metals, VASP's single points repeated 133 of r²SCAN+rVV10's barriers to 0.008 eV on average (1% of their mean size), and 159 reaction energies to 0.012 eV (1%). A finer k-mesh moved such values by under 0.01 eV on average (under 1%), and by 0.17 eV at most.", "Segregation energies can depend more on the k-mesh than that average, where the dopant gives a carrier. A dopant can also give its carrier to the surface's own states, and its energy then needn't have levelled off by the deep reference's layer.", "Energies are electronic ones, extrapolated to no smearing, with no zero-point, thermal or entropy terms and no spin–orbit coupling. They hold for this slab and coverage, and the slab's size wasn't varied for this case."], "values": [{"quantity": "segregation energy to the top atomic layer", "definition": "The neutral slab's energy with the Cd atom there, less that with it in the sixth atomic layer, so it's negative where the shallower site is favoured. There is one Cd atom to 135 Å² of the face, so neither state is the dilute bulk's.", "eV": {"r²SCAN+rVV10": -0.43, "HSE06-D3(BJ)": -0.59, "rev-vdW-DF2": -0.27, "RPBE": -0.32}, "agreement": "The slab's 3 methods with dispersion agree on the sign, and span 0.32 eV, or 74% of r²SCAN+rVV10's value. RPBE, without dispersion, has the same sign as r²SCAN+rVV10."}, {"quantity": "segregation energy to the second atomic layer", "definition": "As for the value before, at this site.", "eV": {"r²SCAN+rVV10": -0.23, "HSE06-D3(BJ)": -0.2, "rev-vdW-DF2": -0.24, "RPBE": -0.28}, "agreement": "The slab's 3 methods with dispersion agree on the sign, and span 0.04 eV, or 17% of r²SCAN+rVV10's value. RPBE, without dispersion, has the same sign as r²SCAN+rVV10."}, {"quantity": "segregation energy to the third atomic layer", "definition": "As for the value before, at this site.", "eV": {"r²SCAN+rVV10": -0.06, "HSE06-D3(BJ)": -0.07, "rev-vdW-DF2": -0.02, "RPBE": 0.0}, "agreement": "The slab's 3 methods with dispersion agree on the sign, and span 0.05 eV."}, {"quantity": "segregation energy to the fourth atomic layer", "definition": "As for the value before, at this site.", "eV": {"r²SCAN+rVV10": -0.01, "HSE06-D3(BJ)": -0.02, "rev-vdW-DF2": -0.01, "RPBE": -0.01}, "agreement": "The slab's 3 methods with dispersion agree on the sign, and span 0.01 eV."}], "notes": ["HSE06-D3(BJ)'s values are less sure, since the program warned of the state “Cd in the second atomic layer”, the state “Cd in the third atomic layer”, the state “Cd in the fourth atomic layer” and the state “Cd in the sixth atomic layer” (gap may close)."], "states": {"about": "All of these are r²SCAN+rVV10's, unless a key names another method. An atom's number is its place in the cell, and a bonded neighbour is any atom within about 1.3 times the sum of the covalent radii, which at a saddle can be a mere contact. Atoms' moments are Hirshfeld's. A slab's gap and edges are those of the whole thin slab at its k-points, surface states and underside included, so they aren't the material's own. Those points omit Γ, so they can overstate even the slab's gap, and serve only to compare states. The dipole is the whole cell's, and is positive where its positive end is on top.", "each": [{"state": "Cd in the top atomic layer", "formula": "CdGa₅₃As₅₄H₁₂", "forms_relaxed_by_dft": 1, "bonded_neighbours_Å": {"Cd5": "As2 2.52, As17 2.56, As3 2.66"}, "bader_charges_e": {"Cd5": 0.5}, "moments_muB": {"cell": 1.0, "As3": 0.52}, "gap_eV": {"r²SCAN+rVV10": 0.35, "HSE06-D3(BJ)": 0.68}, "band_edges_from_the_vacuum_eV": {"r²SCAN+rVV10": {"highest_filled": -5.31, "lowest_empty": -4.96}, "HSE06-D3(BJ)": {"highest_filled": -5.44, "lowest_empty": -4.76}}, "dipole_e_Å": -0.12, "positions_Å": "As2 3.73 0.91 23.64; As3 8.02 1.29 23.35; Cd5 5.64 2.44 23.01; As17 6.03 4.21 21.20"}, {"state": "Cd in the second atomic layer", "formula": "CdGa₅₃As₅₄H₁₂", "forms_relaxed_by_dft": 1, "bonded_neighbours_Å": {"Cd14": "As22 2.61, As23 2.61, As2 2.65, As26 2.68"}, "bader_charges_e": {"Cd14": 0.5}, "moments_muB": {"cell": 0.81}, "gap_eV": {"r²SCAN+rVV10": 0.04, "HSE06-D3(BJ)": 0.11}, "band_edges_from_the_vacuum_eV": {"HSE06-D3(BJ)": {"highest_filled": -5.62, "lowest_empty": -5.52}}, "dipole_e_Å": -0.33, "positions_Å": "As2 3.99 1.50 23.89; Cd14 3.99 0.11 21.64; As22 1.97 -1.49 21.27; As23 6.02 -1.49 21.27; As26 3.99 1.36 19.27"}, {"state": "Cd in the third atomic layer", "formula": "CdGa₅₃As₅₄H₁₂", "forms_relaxed_by_dft": 1, "bonded_neighbours_Å": {"Cd29": "As41 2.58, As26 2.58, As27 2.58, As17 2.59"}, "bader_charges_e": {"Cd29": 0.51}, "moments_muB": {"cell": 0.78}, "gap_eV": {"r²SCAN+rVV10": 0.03, "HSE06-D3(BJ)": 0.1}, "band_edges_from_the_vacuum_eV": {"HSE06-D3(BJ)": {"highest_filled": -5.5, "lowest_empty": -5.4}}, "dipole_e_Å": -0.24, "positions_Å": "As17 5.99 4.29 21.43; As26 3.91 1.25 19.29; As27 8.07 1.25 19.29; Cd29 5.99 2.78 19.32; As41 5.99 4.22 17.18"}, {"state": "Cd in the fourth atomic layer", "formula": "CdGa₅₃As₅₄H₁₂", "forms_relaxed_by_dft": 1, "bonded_neighbours_Å": {"Cd38": "As26 2.56, As46 2.57, As47 2.57, As50 2.58"}, "bader_charges_e": {"Cd38": 0.52}, "moments_muB": {"cell": 0.71}, "gap_eV": {"r²SCAN+rVV10": 0.03, "HSE06-D3(BJ)": 0.1}, "dipole_e_Å": -0.18, "positions_Å": "As26 3.99 1.40 19.41; Cd38 3.99 -0.05 17.30; As46 1.91 -1.56 17.25; As47 6.08 -1.56 17.25; As50 3.99 1.39 15.17"}, {"state": "Cd in the sixth atomic layer", "formula": "CdGa₅₃As₅₄H₁₂", "forms_relaxed_by_dft": 1, "bonded_neighbours_Å": {"Cd62": "As50 2.57, As74 2.57, As70 2.57, As71 2.57"}, "bader_charges_e": {"Cd62": 0.52}, "moments_muB": {"cell": 0.7}, "gap_eV": {"r²SCAN+rVV10": 0.03, "HSE06-D3(BJ)": 0.09}, "dipole_e_Å": -0.06, "positions_Å": "As50 3.99 1.40 15.39; Cd62 3.99 -0.06 13.28; As70 1.91 -1.57 13.28; As71 6.08 -1.57 13.28; As74 3.99 1.39 11.15"}]}, "run_times": ["r²SCAN+rVV10 relaxation in our DFT code, with the learned potential PET-MAD choosing the steps, 5 runs (120 atoms): 320 to 784 s each on 32 vCPUs (AMD EPYC, Intel Xeon).", "r²SCAN+rVV10 single point in our DFT code, with a search for lower electronic states, 5 runs (120 atoms): 183 to 315 s each on 32 vCPUs (AMD EPYC, Intel Xeon).", "rev-vdW-DF2 single point in our DFT code, with a search for lower electronic states, 5 runs (120 atoms): 137 to 237 s each on 32 vCPUs (AMD EPYC).", "RPBE single point in our DFT code, with a search for lower electronic states, 5 runs (120 atoms): 157 to 306 s each on 32 vCPUs (AMD EPYC, Intel Xeon).", "HSE06-D3(BJ) single point in our DFT code, with a search for lower electronic states, 3 runs (120 atoms): 37 to 38 s each on one H100.", "HSE06-D3(BJ) single point in our DFT code, with a search for lower electronic states, 2 runs (120 atoms): 526 to 969 s each on 60 vCPUs (AMD EPYC)."]}